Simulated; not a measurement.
{"formula": "BaCuP", "space_group": "I4_1md", "property": "electric field gradients and quadrupole couplings", "method": {"name": "r²SCAN", "program": "dft", "known_error": "In our tests on 74 crystals, 83 quadrupole couplings of various elements lay typically 10% from the measured ones, and within 25% four times in five, though small ones can be far off."}, "notes": ["The gradients are for atoms at rest. Vzz is the tensor's principal value of largest size. A coupling is the size of eQVzz/h, for the isotope's tabulated quadrupole moment Q (Stone, IAEA, INDC(NDS)-0833, 2021)."], "caution": "The crystal's structure or ground state is in some doubt; see the notes after the results.", "values": {"sites": {"Ba": {"Vzz_1e21_V_per_m2": -9.26, "asymmetry": 0.2, "isotope": "137Ba", "quadrupole_coupling_size_MHz": 52.8, "highest_NQR_line_MHz": 26.6}, "Cu": {"Vzz_1e21_V_per_m2": 12.4, "asymmetry": 0.11, "Vzz_axis": "at right angles to c", "isotope": "63Cu", "quadrupole_coupling_size_MHz": 65.7, "highest_NQR_line_MHz": 32.9}, "P": {"Vzz_1e21_V_per_m2": -5.81, "asymmetry": 0.23}}}, "structure": {"cell": {"a": 4.376, "c": 14.52}, "sites": [["Ba", "4a", 0, 0, 0], ["Cu", "4a", 0, 0, 0.4153], ["P", "4a", 0, 0, 0.5816]], "relaxed_in": "r²SCAN", "starting_structure": "a calculated one from the Alexandria database"}, "ground_state": {"method": "r²SCAN", "program": "dft", "energy_above_hull_meV_per_atom": 52, "magnetic_order": "none"}, "notes_on_the_results": {"notes": ["Among the atoms of Cu, Vzz lies along 2 different directions.", "By Löwdin's projections, Cu's d orbitals hold 9.76 electrons, and dxy + dx²−y² − (dxz + dyz)/2 − dz² is 0.00, with z along the axis of Vzz. These counts move charge from anions to cations, so they compare only between sites with like neighbours, and to about 0.03 electron. A positive imbalance makes Vzz more positive, but uneven p orbitals, which aren't counted, often outweigh it.", "The remaining notes are on the crystal's structure and ground state.", "The crystal lies 52 meV per atom above another structure of this formula, one from the Materials Project in space group P6_3/mmc.", "In r²SCAN, a gap as narrow as this crystal's is often half the real one, or less."]}, "run_times": {"this_property": ["r²SCAN single point with electric field gradients (6 atoms, 288 k-points): 12 s on 4 vCPUs (Intel Xeon).", "r²SCAN single point (6 atoms, 288 k-points): 17 s on 4 vCPUs (Intel Xeon).", "Together these used 1.9 vCPU-minutes."]}}